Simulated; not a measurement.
{"formula": "LaAlO3", "space_group": "P-1", "property": "Bader charges", "method": {"name": "r²SCAN, with Bader's analysis of the density", "program": "our DFT code", "known_error": "In our tests on over 100 crystals, our DFT code's and VASP's mean charges of an element differed by 0.01 e in the median, and by about 0.3 e at most, in perchlorates, where our DFT code's match a calculation with all the electrons."}, "notes": ["Sites are numbered by element in the order of the structure's list, and are given only where an element's atoms differ by 0.05 e or more.", "A Bader charge is not an oxidation state: in a salt it's usually smaller, and in an alloy it also counts how the atoms share the space.", "Our own script averages the atoms' charges, and gives any maximum of the density on a bond between two like atoms of a non-metal or metalloid to those atoms.", "The remaining notes are on the crystal's structure and ground state.", "The gap in r²SCAN is typically 20 to 30% too narrow, by our tests."], "structure": {"cell": {"a": 6.776, "b": 7.866, "c": 8.026, "alpha": 102.93, "beta": 92.7, "gamma": 93.4}, "sites": [["La", "2i", 0.0789, 0.2505, 0.0258], ["La", "2i", 0.2774, 0.4045, 0.6117], ["La", "2i", 0.3714, 0.9184, 0.6871], ["Al", "2i", 0.1485, 0.9782, 0.2963], ["Al", "2i", 0.1866, 0.6044, 0.3015], ["Al", "2i", 0.4132, 0.7229, 0.0353], ["O", "2i", 0.041, 0.4193, 0.313], ["O", "2i", 0.0404, 0.7831, 0.3356], ["O", "2i", 0.0478, 0.9471, 0.8097], ["O", "2i", 0.2253, 0.5731, 0.0791], ["O", "2i", 0.3083, 0.0918, 0.4631], ["O", "2i", 0.309, 0.926, 0.1225], ["O", "2i", 0.3576, 0.2496, 0.8484], ["O", "2i", 0.3803, 0.6397, 0.4555], ["O", "2i", 0.4307, 0.682, 0.8158]], "relaxed_in": "r²SCAN", "starting_structure": "a calculated one from the Alexandria database"}, "values": {"mean_charges_e": {"La": 2.21, "Al": 2.54, "O": -1.58}, "charges_of_unlike_sites_e": {"La1": 2.17, "La2": 2.23, "La3": 2.21, "O1": -1.55, "O2": -1.67, "O3": -1.52, "O4": -1.66, "O5": -1.55, "O6": -1.66, "O7": -1.54, "O8": -1.54, "O9": -1.55}, "mean_basin_volumes_Å3": {"La": 18.7, "Al": 3.5, "O": 15.7}}, "ground_state": {"method": "r²SCAN", "program": "our DFT code", "energy_above_hull_meV_per_atom": 122, "magnetic_order": "none"}, "notes_on_the_results": {"notes": ["The remaining notes are on the crystal's structure and ground state.", "The crystal lies 122 meV per atom above another structure of this formula, a measured one (COD 1521190) in space group R-3c."]}, "run_times": {"this_property": ["Our DFT code, r²SCAN single point with Bader charges (30 atoms, 96 k-points): 13 s on 16 vCPUs (AMD EPYC)."]}}